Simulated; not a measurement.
{"formula": "Sr2P2S6", "space_group": "P2_1/c", "property": "point defect", "of": {"defect": "Sr vacancy"}, "method": {"name": "r²SCAN supercell at one k-point, searched from several starting structures in PBEsol, corrected for its size, and set against HSE06's band edges", "program": "VASP 6.6.1, with our DFT code for the band edges and the permittivity, and pydefect 0.10.1 for the correction", "known_error": "This sort of defect wasn't checked systematically, but donors' levels deeper than 0.1 eV were 0.4 eV from measured ones on average, and anion vacancies' 0.6 eV; formation energies were 0.5 eV off for Schottky and Frenkel pairs, nearly all in halides, and a like calculation of neutral oxygen vacancies was 0.8 eV off."}, "notes": ["Charges from +2 to −2 were calculated, in a supercell of 60 atoms whose images lie 10.2 Å apart. There, at one mean-value k-point, away from Γ, VASP relaxed twelve defect structures with PBEsol, and then, with r²SCAN, the best at each charge that the defect held. A relaxation stops, often at its first step in the second functional, once it is predicted to gain under 4 meV more in the first or 8 meV in the second, and that gain is counted. One that runs out of steps may have up to 50 meV left. The size correction (after Kumagai and Oba) uses a static permittivity of 7.9 to 8.9 by axis.", "Two or more of the vacancy's holes can bond the anions around it in many ways, and the search began from few of those. In our tests on cations' vacancies a wider one lowered some states by over 1 eV, and changed the stable charges of 25 of 38, mostly by adding a positive one low in the gap. So at the charges that hold that many holes the energy may be too high, and a stable charge or a level may be missing or wrong.", "The remaining notes are on the crystal's structure and ground state.", "The gap in r²SCAN is typically 20 to 30% too narrow, by our tests."], "caution": "Some of these results are doubtful; see the notes after them.", "values": {"host_band_gap_eV": 4.27, "stable_charges": [1, -2], "further_charges_may_be_stable": true, "transition_levels": [{"charges": "+1/-2", "above_valence_band_eV": 0.75, "below_conduction_band_eV": 3.52}], "formation_energy_with_fermi_level_at_valence_band_top_eV": {"+1": 2.03, "0": 3.38, "-2": 4.28}, "formation_energy_with_fermi_level_in_mid_gap_eV": 0.01, "growth_for_these_energies": {"favours_the_defect": "most", "chemical_potentials_from_elements_at_0_K_eV": {"Sr": -5.84}, "in_equilibrium_with": ["solid P₂S₇ from the Materials Project", "solid P₄S₁₀ from the Materials Project"]}, "opposite_growth": {"chemical_potentials_from_elements_at_0_K_eV": {"Sr": -4.08}, "in_equilibrium_with": ["elemental P", "solid SrS from the Materials Project"], "adds_to_formation_energy_eV": 1.76}, "unpaired_electrons": {"+1": 1, "-2": 0}}, "structure": {"cell": {"a": 6.717, "b": 7.632, "c": 11.436, "beta": 124.27}, "sites": [["Sr", "4e", 0.2092, 0.1132, 0.2493], ["P", "4e", 0.1285, 0.6071, 0.0655], ["S", "4e", 0.0894, 0.2025, 0.9415], ["S", "4e", 0.2794, 0.688, 0.9633], ["S", "4e", 0.3602, 0.5037, 0.2589]], "relaxed_in": "r²SCAN", "starting_structure": "a calculated one from the Materials Project"}, "ground_state": {"method": "r²SCAN", "program": "our DFT code", "energy_above_hull_meV_per_atom": 0, "magnetic_order": "none"}, "notes_on_the_results": {"notes": ["Aligned by the mean electrostatic potential, HSE06's valence-band top lies 0.44 eV below r²SCAN's, and its conduction-band bottom 0.26 eV above r²SCAN's, whose gap is 3.57 eV with the supercell's settings. Unless it is said below, a deep level stays put while those edges move, so its depth changes by that edge's shift.", "The level (+1/−2) is where those two charges cross, but the charge −1 may be stable between them, since its hole might trap itself in so polar a crystal, and no distortion that would trap it was calculated. The charge of +1 may not be stable at all, since the state at a charge of −1 may lie lower. At a charge of +1 the hole has a wide orbital made of the band's own states, so that hole's energy is counted from the valence-band top, and moves with it from r²SCAN to HSE06.", "At a charge of +1, with one unpaired electron and 47% of the atoms' spin on three S, its 8 nearest S (at first 3.06 to 3.21 Å away) move by up to 0.2 Å outwards and 0.1 Å inwards, and its 2 nearest P (at first 3.67 to 3.70 Å away) move about 0.15 Å inwards. At a charge of −2, its 8 nearest S (at first 3.06 to 3.21 Å away) move by up to 0.2 Å outwards, and its 2 nearest P (at first 3.67 to 3.70 Å away) move about 0.05 Å outwards.", "These further numbers aren't settled. A state at a charge of −1 isn't counted, since a carrier might trap itself more deeply. If it is counted, then by r²SCAN's own states, at +2, +1, 0, −1 and −2, the metastable (−1/−2) lies 0.64 eV above the valence-band top, and (+1/−2) lies 0.75 eV above the valence-band top. A carrier in a wide orbital is counted from its band edge there, and moves with it from r²SCAN to HSE06. The energy of so spread a hole depends on the cell. At its one k-point, the perfect crystal's highest filled level lies 0.10 eV below the valence-band top.", "With the Fermi level at the valence-band top, the formation energy is 2.36 eV at a charge of +2. By these runs that charge is never stable, and in a larger cell the defect may not keep it.", "With the Fermi level less than 2.13 eV below the conduction-band bottom its energy is below zero, so it would form until it had pushed the Fermi level back.", "HSE06 often makes so wide a gap too narrow, by a few tenths of an eV or, in the widest, by over 2 eV, so levels may lie further from one edge or both than is given, and one just inside the true gap may be missed. The edges' error also passes into the formation energies of charged states, and of those with a shallow or localised carrier."]}, "run_times": {"this_property": ["Our DFT code, r²SCAN single point (20 atoms, 24 k-points): 18 s on 4 vCPUs (Intel Xeon Platinum 8259CL).", "Our DFT code, HSE06 single point with band energies (20 atoms, 12 k-points, bands at 1 k-point): 78 s on 16 vCPUs (AMD EPYC).", "Our DFT code, r²SCAN single point with band energies (20 atoms, 36 k-points, bands at 4 k-points): 17 s on 4 vCPUs (AMD EPYC).", "Our DFT code, r²SCAN DFPT Γ-point phonons, permittivity and Born charges with their ground state (20 atoms, 24 k-points, further k-points of its own for the field's response): 48 s on 16 vCPUs (AMD EPYC).", "pydefect, finite-size charge corrections, 13 runs: 2 to 3 s each on 4 vCPUs (AMD EPYC), summing to 38 s.", "Its runs, timed or not, include those on the perfect crystal, and any on an element, but not those behind its hull of competing phases."]}}